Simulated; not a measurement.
{"formula": "BaSe3", "space_group": "P-42_1m", "property": "point defect", "of": {"defect": "F on Se's site", "site": ["Se", "4e", 0.1917, 0.6917, 0.4848]}, "method": {"name": "HSE06 supercell at one k-point, with the atoms held where r²SCAN+rVV10 left them after a search in PBEsol, and corrected for its size", "program": "VASP 6.6.1, with our DFT code for the band gap and the permittivities, and pydefect 0.10.1 for the correction", "known_error": "Twenty donors' levels were 0.13 eV from measured ones on average, but the eight deeper than 0.1 eV were 0.3 off and the worst 1.2; it binds localised holes less deeply than our study in r²SCAN, by up to 2 eV in the widest gaps."}, "notes": ["Charges from +1 to −1 were calculated, in a supercell of 48 atoms whose images lie 10.3 Å apart. There, at one mean-value k-point, away from Γ, VASP relaxed eleven defect structures with PBEsol, and then, with r²SCAN+rVV10, the best at each charge that the defect held. A relaxation stops, often at its first step in the second functional, once it is predicted to gain under 4 meV more in the first or 8 meV in the second, and that gain is counted. One that runs out of steps may have up to 50 meV left. The size correction (after Kumagai and Oba) uses a static permittivity of 12.3 to 13.9 by axis. Of two sites it is on the one that is lowest at a charge of +1, by 1.04 eV in PBEsol. Its other charges were started only there, and on another site its levels may differ.", "Only the nearest neighbours are listed, so longer bonds may be left out.", "The remaining notes are on the crystal's structure and ground state.", "The gap in r²SCAN+rVV10 is typically 20 to 30% too narrow, by our tests."], "caution": "Some of these results are doubtful; see the notes after them.", "values": {"host_band_gap_eV": 1.91, "stable_charges": [1, 0, -1], "transition_levels": [{"charges": "+1/0", "above_valence_band_eV": 0.59, "below_conduction_band_eV": 1.32}, {"charges": "0/-1", "above_valence_band_eV": 0.68, "below_conduction_band_eV": 1.23}]}, "structure": {"cell": {"a": 7.297, "c": 4.233}, "sites": [["Ba", "2a", 0, 0, 0], ["Se", "2c", 0, 0.5, 0.1713], ["Se", "4e", 0.1917, 0.6917, 0.4848]], "relaxed_in": "r²SCAN+rVV10", "starting_structure": "a measured one from the Crystallography Open Database"}, "ground_state": {"method": "r²SCAN+rVV10", "program": "our DFT code", "energy_above_hull_meV_per_atom": 0, "magnetic_order": "none"}, "notes_on_the_results": {"notes": ["VASP then ran HSE06 on four of the defect's structures and on the perfect cell, with the atoms held. Those are the states that were stable in r²SCAN or might become so, and the hybrid hasn't tested any other charge. The valence-band top is the perfect cell's highest level, moved by r²SCAN's step from its k-point to the true top, and the gap of 1.9 eV is HSE06's by our DFT code.", "As the Fermi level rises through the gap, the defect's charge goes from +1 to 0, then −1. (+1/0) lies 0.59 eV above the valence-band top and 1.32 eV below the conduction-band bottom. (0/−1) lies 0.68 eV above the valence-band top and 1.23 eV below the conduction-band bottom.", "Counting from the valence-band top, the study from r²SCAN+rVV10's energies, in the same gap, has (+1/0) unsettled at 0.44 eV; (0/−1) at 0.72 eV. That study's energy at a charge of 0 isn't plain r²SCAN's, whose self-interaction tends to spread a carrier. The trapped hole's energy is taken from its orbital, as calculated in the same structure without that carrier.", "At a charge of +1, it has 1 Se at 2.58 Å and 2 Ba at 2.64 Å, where Se had 1 Se at 2.38 Å, and lies 0.9 Å off the site, and one Se atom has moved 0.7 Å away from the defect's site. At a charge of 0, with one unpaired electron and 56% of the atoms' spin on one Se, it has 2 Ba at 2.59 Å and 1 Se at 2.88 Å, where Se had 1 Se at 2.38 Å (of which 1 Se is now 3.28 Å away), and lies 1.0 Å off the site. At a charge of −1, it has 2 Ba at 2.53 Å and 1 Se at 2.78 Å, where Se had 1 Se at 2.38 Å (of which 1 Se is now 3.38 Å away), and lies 1.2 Å off the site.", "With self-interaction taken out, the study in r²SCAN traps a hole 0.72 eV from the valence-band top, at a charge of 0. Methods can differ by half an eV or more on such a carrier, even on one structure.", "The charge 0 is stable by only 0.05 eV, which is within this method's error, so it may not be stable at all.", "The remaining notes are on the crystal's structure and ground state.", "Learned potentials relaxed some other structures of this formula and put them higher, and DFT didn't calculate them, so one may still be lower."]}, "run_times": {"this_property": ["Our DFT code, r²SCAN single point, 2 runs (8 atoms): 6 s (48 k-points) and 14 s (160 k-points) on 4 vCPUs (Intel Xeon 6975P-C).", "Our DFT code, r²SCAN single point with band energies, 5 runs (8 atoms): from 6 s (48 k-points, bands at 6 k-points) to 34 s (48 k-points, bands at 47 k-points) on 4 vCPUs, summing to 68 s.", "Our DFT code, HSE06 single point with band energies (8 atoms, 64 k-points, bands at 1 k-point): 53 s on 16 vCPUs (AMD EPYC).", "Our DFT code, r²SCAN DFPT Γ-point phonons, permittivity and Born charges with their ground state (8 atoms, 90 k-points, further k-points of its own for the field's response): 52 s on 16 vCPUs (AMD EPYC).", "pydefect, finite-size charge corrections, 26 runs: 2 to 3 s each on 4 vCPUs, summing to 58 s.", "Its runs, timed or not, include those on the perfect crystal, and the semilocal search for the defect's structures."]}}